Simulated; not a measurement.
{"formula": "InNbS2", "space_group": "P6_3/mmc", "property": "plasma frequency and Fermi velocity", "method": {"name": "r²SCAN", "program": "The DFT code and BoltzTraP2 26.3.1", "known_error": "In our tests on 28 metals, its plasma frequencies missed the measured ones by 13% in the median and were mostly too high, most of all in the magnets Fe and FeSn, at 1.7 and 2.6 times the measured."}, "notes": ["BoltzTraP2 interpolated the bands from 735 irreducible k-points. The sums over the Fermi surface are at 300 K, without spin–orbit coupling. The plasma frequency is Drude's, unscreened. All electrons are taken to have one mean free path λ, which isn't calculated. Correlations that make electrons heavier are left out."], "structure": {"cell": {"a": 3.361, "c": 16.646}, "sites": [["In", "2a", 0, 0, 0], ["Nb", "2b", 0, 0, 0.25], ["S", "4f", "1/3", "2/3", 0.1564]], "relaxed_in": "r²SCAN", "starting_structure": "a calculated one from the Open Quantum Materials Database"}, "values": {"plasma_frequency_eV": 2.39, "rms_fermi_velocity_1e5_m_per_s": 3.38, "resistivity_times_mean_free_path_1e-16_ohm_m2": 33.1, "lowest_plasma_frequency_eV": 2.01, "highest_plasma_frequency_eV": 2.56, "resistivity_times_mean_free_path_along_best_axis_1e-16_ohm_m2": 27.8, "resistivity_times_mean_free_path_along_worst_axis_1e-16_ohm_m2": 53.6}, "ground_state": {"method": "r²SCAN", "program": "dft", "energy_above_hull_meV_per_atom": 43, "magnetic_order": "none"}, "notes_on_the_results": {"notes": ["The plasma frequency is 2.56 eV in the ab plane and 2.01 along c, with a root mean square of 2.39. On their own k-mesh, these sums have 0.39 states per eV and atom at the Fermi level.", "The resistivity times λ is 27.8 × 10⁻¹⁶ Ω m² in the ab plane and 53.6 along c, with a harmonic mean of 33.1.", "The remaining notes are on the crystal's structure and ground state.", "The crystal lies 43 meV per atom above another structure of this formula, one from the Materials Project in space group P-6m2."]}, "run_times": {"this_property": ["r²SCAN single point with band energies, 2 runs (8 atoms, 432 k-points): 19 s (bands at 48 k-points) and 30 s (bands at 126 k-points) on 4 vCPUs (Intel Xeon).", "r²SCAN single point with band energies, 5 runs (8 atoms, 432 k-points): from 6 s (bands at 320 k-points) to 14 s (bands at 735 k-points) on 16 vCPUs, summing to 47 s.", "BoltzTraP2, band interpolation and Boltzmann transport, 4 runs (8 atoms, 4 bands): from 5 s (300 irreducible k-points) to 12 s (735 irreducible k-points) on 4 vCPUs (Intel Xeon), summing to 31 s.", "Together these used 18 vCPU-minutes."]}}